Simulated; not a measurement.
{"material": "Pm-3m TmMg(100) on P6₃/m Nb₃Se₄(10-10)", "family": "joints between two conductors", "design": {"substrate": "Nb3Se4", "film": "TmMg", "fit": 1}, "method": "One abrupt interface between two stoichiometric slabs in vacuum, at 0 K, with the film strained to the substrate. Indices are on the axes of each space group's standard setting. Each crystal was relaxed beforehand in r²SCAN+rVV10 in VASP. The learned potential PET-MAD ranked its faces and endings, and with D3 chose the arrangement, and but for magnetic metals and some other magnets set the film's thinning and inner displacements and each slab's far face, which DFT holds as they are. r²SCAN+rVV10 in our DFT code (PAW, 480 eV, dipole correction) relaxed up to 6 Å on each side of the interface, and the same atoms of each slab alone, for up to three pairs of endings. The values are those of the pair with the highest work of separation less the cost of its two cuts, which is the potential's less what the bare slabs gain in DFT.", "check_against_measurements": {"summary": "The works were compared with published values for 30 pairs. The 6 pairs of solid elements, whose values rest on estimated surface energies, were 0.27 J/m² off (root mean square), but the 24 of a metal on a carbide, nitride or boride, mostly measured as liquid drops and then raised by 28% (the median by which the solid metals' calculated surface energies exceed their liquids' measured surface tensions), were 1.3 J/m² too high on average, and their differences hardly beat predicting none (1.15 against 1.26 J/m²). The work functions of 41 faces, nearly all of elements, were 0.31 eV off, and 0.11 eV too low on average. Works between other compounds, and the distance, are unchecked. About a fifth of the library was added after this comparison: most of its magnets, ordered alloys and semimetals, every crystal of over 24 atoms, and those with Pr, Nd or a noble gas.", "properties": {"work of separation": {"bar": "missed, with an error in a change of 1.18 J/m², against a bar of 0.45 and 1.44 for predicting no change", "least_change_taken_as_resolved": "1.45 J/m²"}, "contact potential": {"bar": "missed, with an error in a change of 0.41 eV, against a bar of 0.30 and 0.82 for predicting no change", "least_change_taken_as_resolved": "0.45 eV"}}}, "known_limit": "Where our DFT code holds a lanthanide's 4f shell in the core, it uses pslibrary's PAW files with an added f projector. That projector was set by agreement with VASP, so a repeat in VASP isn't wholly independent.", "warnings": ["The 4f electrons of Tm are held in the core, as for a trivalent atom, by pslibrary's PAW files with an added f projector that was set by agreement with VASP.", "Nothing tests how far the two crystals would react in time, or whether this interface could be grown. Other faces, endings or oxygen contents can give very different values."], "caution": "Some of these results are doubtful; see the notes after them.", "substrate": {"formula": "Nb3Se4", "space_group": "P6_3/m", "lattice_lengths_A": [10.063, 10.063, 3.47], "face": "(10-10)", "cells_in_the_ending": 1, "outer_planes_before_relaxing": "Se, Se₂ at 0.5 Å, Nb at 0.9 Å, Nb₂ at 1.9 Å", "on_the_relaxed_bare_face": "each element's outermost atom lies at a depth of 0.0 Å for Se and 1.1 Å for Nb", "bare_work_function_eV": 5.01}, "film": {"formula": "TmMg", "space_group": "Pm-3m", "lattice_lengths_A": [3.736, 3.736, 3.736], "face": "(100)", "cells_in_the_ending": 1, "outer_planes_before_relaxing": "Tm, Mg at 1.9 Å", "on_the_relaxed_bare_face": "each element's outermost atom lies at a depth of 0.0 Å for Tm and 1.9 Å for Mg", "note": "The lattice lengths are the unstrained crystal's, and the bare levels the strained film's.", "bare_work_function_eV": 3.14}, "fit": "8 cells of TmMg(100) on 3 of Nb₃Se₄(10-10), with [01-1] along [1-210], in 104.7 Å² and 148 atoms; the film is strained by −1.5% and −4.8% in the plane and +4.6% along its normal", "values": {"work_of_separation_J_per_m2": 2.17, "shortest_distance_across_A": 2.68, "contact_potential_eV": -1.87}, "standard_errors": {}, "definitions": {"work_of_separation_J_per_m2": "The energy to part the interface into two relaxed slabs, with the film still strained.", "shortest_distance_across_A": "The shortest distance between an atom of the substrate and one of the film.", "contact_potential_eV": "The film's work function less the substrate's, on the bare faces that join."}, "search": ["the learned potential PET-MAD, with D3's dispersion, relaxed 32 placings of 4 pairs of endings, and has a work of separation of 2.20 J/m² for this one", "Nb₃Se₄ ends, before relaxing and in one cell of its face, in Se, Se₂ at 0.5 Å, Nb at 0.9 Å, Nb₂ at 1.9 Å", "TmMg ends, before relaxing and in one cell of its face, in Tm, Mg at 1.9 Å", "the potential has no spin, and was given Y in place of Tm"], "other_endings": ["in the same DFT with Nb₃Se₄ ending in Nb, Se at 0.4 Å, Se at 1.5 Å, Nb at 1.9 Å, which ranks 0.34 J/m² behind: contact potential −0.50 eV and work of separation 1.84 J/m², with a bare work function of 3.64 eV for Nb₃Se₄ and Tm–Nb nearest across (its joined cell's furthest atom, of Tm, moved 1.16 Å)", "in the same DFT with Nb₃Se₄ ending in Nb, Se at 0.4 Å, Se at 1.5 Å, Nb at 1.9 Å and TmMg ending in Mg, Tm at 1.9 Å, which ranks 0.93 J/m² behind: contact potential −0.18 eV and work of separation 1.27 J/m², with a bare work function of 3.64 eV for Nb₃Se₄, a bare work function of 3.46 eV for TmMg and Mg–Se nearest across (its joined cell's furthest atom, of Tm, moved 1.57 Å; less sure, for a rearranged joined cell)"], "bonding": "shortest distance across 2.68 Å (Tm–Se, the film's atom first); contacts within 1.17 times their covalent radii and 0.7 Å of both atoms' shortest: Tm–Se 21.0 per nm² at 2.68–3.26 Å, Mg–Se 1.0 per nm² at 2.81 Å, Tm–Nb 2.9 per nm² at 3.23–3.44 Å", "structure": {"cell_A": [[0.0, 10.063, 0.0], [-10.409, 0.0, 0.0], [0.0, 0.0, 46.08]], "symbols": "Nb Se Se Nb Se Se Se Nb Nb Nb Nb Se Se Se Nb Se Se Nb Se Se Se Nb Nb Nb Nb Se Se Se Nb Se Se Nb Se Se Se Nb Nb Nb Nb Se Se Se Nb Se Se Nb Se Se Se Nb Nb Nb Nb Se Se Se Nb Se Se Nb Se Se Se Nb Nb Nb Nb Se Se Se Nb Se Se Nb Se Se Se Nb Nb Nb Nb Se Se Se Mg Tm Mg Tm Mg Tm Mg Tm Mg Tm Mg Tm Mg Tm Mg Tm Mg Tm Mg Tm Mg Tm Mg Tm Mg Tm Mg Tm Mg Tm Mg Tm Mg Tm Mg Tm Mg Tm Mg Tm Mg Tm Mg Tm Mg Tm Mg Tm Mg Tm Mg Tm Mg Tm Mg Tm Mg Tm Mg Tm Mg Tm Mg Tm", "substrate_atoms": 84, "positions_from_the_learned_potential_A": [[-4.33, 5.6, 7.05], [-4.33, 3.12, 7.21], [-6.07, 7.0, 8.33], [-6.07, 4.36, 8.74], [-6.07, 2.03, 10.26], [-4.33, 5.05, 10.74], [-4.34, 8.97, 10.8], [-6.07, 7.1, 11.16], [-4.34, 1.4, 12.07], [-6.07, 3.65, 12.29], [-4.34, 8.02, 13.22], [-6.07, 6.14, 13.58], [-6.07, 10.06, 13.63], [-4.34, 3.02, 14.1], [-4.34, 0.67, 15.61], [-4.34, 8.15, 16.02], [-6.07, 1.92, 17.06], [-6.07, 9.4, 17.47], [-6.02, 7.07, 19.0], [-4.34, 0.03, 19.49], [-4.34, 3.95, 19.52], [-6.05, 2.06, 19.92], [-4.34, 6.41, 20.88], [-6.08, 8.73, 20.99], [-4.33, 3.18, 21.97], [-6.17, 1.38, 22.58], [-6.16, 5.1, 22.48], [-4.34, 8.28, 22.9], [-0.87, 5.6, 7.05], [-0.86, 3.12, 7.21], [-2.6, 7.0, 8.33], [-2.6, 4.36, 8.74], [-2.6, 2.03, 10.26], [-0.86, 5.05, 10.74], [-0.87, 8.97, 10.8], [-2.6, 7.1, 11.16], [-0.87, 1.4, 12.07], [-2.6, 3.65, 12.29], [-0.87, 8.02, 13.22], [-2.6, 6.14, 13.58], [-2.6, 10.06, 13.63], [-0.87, 3.02, 14.1], [-0.87, 0.67, 15.61], [-0.87, 8.15, 16.02], [-2.6, 1.92, 17.06], [-2.6, 9.4, 17.47], [-2.65, 7.07, 19.0], [-0.9, 0.02, 19.42], [-0.91, 3.95, 19.38], [-2.62, 2.06, 19.92], [-0.9, 6.35, 20.67], [-2.6, 8.73, 20.99], [-0.71, 3.15, 21.8], [-2.51, 1.38, 22.57], [-2.52, 5.11, 22.47], [-0.8, 7.95, 22.65], [-7.8, 5.6, 7.05], [-7.8, 3.12, 7.21], [-9.54, 7.0, 8.33], [-9.54, 4.36, 8.74], [-9.54, 2.03, 10.26], [-7.8, 5.05, 10.74], [-7.81, 8.97, 10.8], [-9.54, 7.1, 11.16], [-7.81, 1.4, 12.07], [-9.54, 3.65, 12.29], [-7.81, 8.02, 13.22], [-9.54, 6.14, 13.58], [-9.54, 10.06, 13.63], [-7.81, 3.02, 14.1], [-7.81, 0.67, 15.61], [-7.81, 8.15, 16.02], [-9.54, 1.92, 17.06], [-9.54, 9.4, 17.47], [-9.54, 6.95, 18.86], [-7.77, 0.02, 19.42], [-7.76, 3.95, 19.38], [-9.54, 2.1, 19.74], [-7.77, 6.35, 20.67], [-9.54, 8.62, 20.83], [-7.97, 3.15, 21.8], [-9.54, 1.07, 22.1], [-9.54, 4.03, 23.9], [-7.88, 7.94, 22.66], [-1.74, 1.36, 39.03], [-4.35, 1.36, 36.95], [-1.75, 1.36, 34.9], [-4.35, 1.36, 32.87], [-1.75, 1.36, 30.91], [-4.35, 1.35, 28.89], [-1.7, 1.32, 26.93], [-4.32, 1.47, 24.94], [-1.74, 6.39, 39.03], [-4.35, 6.39, 36.95], [-1.75, 6.39, 34.9], [-4.35, 6.39, 32.87], [-1.75, 6.39, 30.91], [-4.35, 6.38, 28.92], [-1.76, 6.42, 26.72], [-4.34, 6.05, 24.58], [-9.55, 8.91, 39.03], [-1.75, 8.91, 36.95], [-9.55, 8.91, 34.9], [-1.75, 8.91, 32.87], [-9.55, 8.91, 30.91], [-1.74, 8.88, 28.91], [-9.55, 8.94, 26.83], [-2.1, 9.09, 24.75], [-6.95, 1.36, 39.03], [-9.55, 1.36, 36.95], [-6.95, 1.36, 34.9], [-9.55, 1.36, 32.87], [-6.95, 1.36, 30.91], [-9.55, 1.39, 28.9], [-6.99, 1.33, 26.92], [-9.57, 1.31, 24.83], [-9.55, 3.88, 39.03], [-1.75, 3.88, 36.95], [-9.55, 3.88, 34.9], [-1.75, 3.88, 32.87], [-9.55, 3.88, 30.91], [-1.74, 3.9, 28.86], [-9.54, 3.95, 26.81], [-1.85, 3.66, 24.82], [-6.95, 6.39, 39.03], [-9.55, 6.39, 36.95], [-6.95, 6.39, 34.9], [-9.55, 6.39, 32.87], [-6.95, 6.39, 30.91], [-9.55, 6.4, 28.85], [-6.93, 6.41, 26.72], [-9.55, 6.72, 24.61], [-4.35, 8.91, 39.03], [-6.95, 8.91, 36.95], [-4.35, 8.91, 34.9], [-6.95, 8.91, 32.87], [-4.35, 8.91, 30.91], [-6.97, 8.88, 28.91], [-4.35, 8.82, 26.94], [-6.59, 9.11, 24.74], [-4.35, 3.88, 39.03], [-6.95, 3.88, 36.95], [-4.35, 3.88, 34.9], [-6.95, 3.88, 32.87], [-4.35, 3.88, 30.91], [-6.96, 3.9, 28.87], [-4.35, 3.91, 26.93], [-6.83, 3.63, 24.81]], "relaxed_positions_A": [[-4.33, 5.6, 7.05], [-4.33, 3.12, 7.21], [-6.07, 7.0, 8.33], [-6.07, 4.36, 8.74], [-6.07, 2.03, 10.26], [-4.33, 5.05, 10.74], [-4.34, 8.97, 10.8], [-6.07, 7.1, 11.16], [-4.34, 1.4, 12.07], [-6.07, 3.65, 12.29], [-4.34, 8.02, 13.22], [-6.07, 6.14, 13.58], [-6.07, 10.06, 13.63], [-4.34, 3.02, 14.1], [-4.34, 0.67, 15.61], [-4.34, 8.15, 16.02], [-6.07, 1.92, 17.06], [-6.07, 9.4, 17.47], [-6.02, 7.04, 18.99], [-4.34, 0.03, 19.48], [-4.34, 3.96, 19.53], [-6.04, 2.06, 19.94], [-4.34, 6.41, 20.87], [-6.07, 8.7, 20.97], [-4.34, 3.16, 21.96], [-6.15, 1.37, 22.6], [-6.17, 5.08, 22.47], [-4.34, 8.23, 22.88], [-0.87, 5.6, 7.05], [-0.86, 3.12, 7.21], [-2.6, 7.0, 8.33], [-2.6, 4.36, 8.74], [-2.6, 2.03, 10.26], [-0.86, 5.05, 10.74], [-0.87, 8.97, 10.8], [-2.6, 7.1, 11.16], [-0.87, 1.4, 12.07], [-2.6, 3.65, 12.29], [-0.87, 8.02, 13.22], [-2.6, 6.14, 13.58], [-2.6, 10.06, 13.63], [-0.87, 3.02, 14.1], [-0.87, 0.67, 15.61], [-0.87, 8.15, 16.02], [-2.6, 1.92, 17.06], [-2.6, 9.4, 17.47], [-2.65, 7.04, 18.99], [-0.9, -0.0, 19.43], [-0.9, 3.94, 19.43], [-2.63, 2.06, 19.93], [-0.89, 6.36, 20.67], [-2.61, 8.7, 20.97], [-0.68, 3.11, 21.83], [-2.53, 1.37, 22.59], [-2.51, 5.08, 22.47], [-0.82, 7.92, 22.68], [-7.8, 5.6, 7.05], [-7.8, 3.12, 7.21], [-9.54, 7.0, 8.33], [-9.54, 4.36, 8.74], [-9.54, 2.03, 10.26], [-7.8, 5.05, 10.74], [-7.81, 8.97, 10.8], [-9.54, 7.1, 11.16], [-7.81, 1.4, 12.07], [-9.54, 3.65, 12.29], [-7.81, 8.02, 13.22], [-9.54, 6.14, 13.58], [-9.54, 10.06, 13.63], [-7.81, 3.02, 14.1], [-7.81, 0.67, 15.61], [-7.81, 8.15, 16.02], [-9.54, 1.92, 17.06], [-9.54, 9.4, 17.47], [-9.54, 6.95, 18.86], [-7.78, -0.0, 19.43], [-7.78, 3.94, 19.43], [-9.54, 2.09, 19.77], [-7.78, 6.36, 20.67], [-9.54, 8.57, 20.86], [-7.99, 3.11, 21.83], [-9.54, 1.03, 22.15], [-9.54, 4.02, 23.95], [-7.86, 7.91, 22.68], [-1.74, 1.39, 38.81], [-4.34, 1.39, 36.73], [-1.74, 1.39, 34.68], [-4.34, 1.39, 32.65], [-1.74, 1.39, 30.7], [-4.34, 1.35, 28.76], [-1.7, 1.35, 26.87], [-4.34, 1.51, 24.97], [-1.74, 6.42, 38.81], [-4.34, 6.42, 36.73], [-1.74, 6.42, 34.68], [-4.34, 6.42, 32.65], [-1.74, 6.42, 30.7], [-4.34, 6.43, 28.77], [-1.76, 6.44, 26.65], [-4.34, 5.99, 24.5], [-9.54, 8.93, 38.81], [-1.74, 8.93, 36.73], [-9.55, 8.93, 34.68], [-1.74, 8.93, 32.65], [-9.55, 8.93, 30.7], [-1.73, 8.91, 28.78], [-9.55, 8.94, 26.76], [-2.1, 9.17, 24.67], [-6.94, 1.39, 38.81], [-9.54, 1.39, 36.73], [-6.94, 1.39, 34.68], [-9.55, 1.39, 32.65], [-6.95, 1.39, 30.7], [-9.55, 1.42, 28.78], [-6.99, 1.35, 26.87], [-9.55, 1.32, 24.87], [-9.54, 3.9, 38.81], [-1.74, 3.9, 36.73], [-9.55, 3.9, 34.68], [-1.74, 3.9, 32.65], [-9.55, 3.9, 30.7], [-1.74, 3.91, 28.73], [-9.55, 3.96, 26.76], [-1.85, 3.67, 24.8], [-6.94, 6.42, 38.81], [-9.54, 6.42, 36.73], [-6.94, 6.42, 34.68], [-9.55, 6.42, 32.65], [-6.95, 6.42, 30.7], [-9.55, 6.41, 28.73], [-6.93, 6.44, 26.65], [-9.55, 6.73, 24.53], [-4.34, 8.93, 38.81], [-6.94, 8.93, 36.73], [-4.34, 8.93, 34.68], [-6.95, 8.93, 32.65], [-4.34, 8.93, 30.7], [-6.96, 8.91, 28.78], [-4.35, 8.86, 26.83], [-6.58, 9.18, 24.66], [-4.34, 3.9, 38.81], [-6.94, 3.9, 36.73], [-4.34, 3.9, 34.68], [-6.95, 3.9, 32.65], [-4.34, 3.9, 30.7], [-6.94, 3.92, 28.73], [-4.34, 3.92, 26.9], [-6.83, 3.66, 24.8]], "largest_force_eV_per_A": 0.069}, "notes_on_the_results": {"warnings": ["The joined cell has rearranged, moving an atom of Se in Nb₃Se₄ by 1.9 Å, and another search could end elsewhere.", "The crystals have begun to react or mix, and the values include that. These atoms have lost at least half of their shortest bonds to their own crystal, and are bonded to the other: 1 Se of Nb₃Se₄ (from Nb to Tm)."]}, "run_times": ["structure search with the learned potential PET-MAD and D3 (148 atoms): 252 s on 16 vCPUs (AMD EPYC).", "r²SCAN+rVV10 relaxation of a slab in our DFT code, 7 runs (64 to 148 atoms): 50 to 894 s each on 16 vCPUs (AMD EPYC, Intel Xeon).", "r²SCAN+rVV10 single point of a slab in our DFT code, 7 runs (64 to 148 atoms): 66 to 1,203 s each on 16 vCPUs (AMD EPYC, Intel Xeon)."]}